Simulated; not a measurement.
{"formula": "ZnBeTe2", "space_group": "Pmn2_1", "property": "Seebeck coefficient against doping and temperature", "of": {"carriers": "holes"}, "method": {"name": "Boltzmann equation at a constant relaxation time, on r²SCAN's bands with spin–orbit coupling and without rVV10", "program": "The DFT code and BoltzTraP2 26.3.1", "known_error": "In our only tests with gaps over 1 eV in r²SCAN, on three oxides and TiCoSb, whose gaps reach 2.2 eV, it fell short of all 14 measured coefficients, typically by a third. Our checks add no k-points between the lines that a note describes, so a value can occasionally be off by several times what they show, above all where many bands cross near an edge, as in a supercell."}, "notes": ["Each mass is that of one parabolic band with as many holes and the same conductivity or Seebeck coefficient.", "The values without an axis are for grains of all orientations side by side.", "While one sign of carrier conducts, the coefficient depends on how the relaxation time changes with energy, and not on its length. The second set of values has scattering in proportion to the density of states, which in doped crystals missed measurements by more, nearly always falling short, and sometimes had the wrong sign.", "Doping only moves the Fermi level in the static crystal's bands, which is crude at 10²¹ per cm³. Phonon drag and polarons are left out, and whether the crystal can be so doped or so heated isn't calculated.", "The remaining notes are on the crystal's structure and ground state.", "The gap in r²SCAN+rVV10 is typically 20 to 30% too narrow, by our tests.", "With spin–orbit coupling a gap in r²SCAN+rVV10 is usually too narrow, so it needn't be nearer the real one than the gap without."], "structure": {"cell": {"a": 4.134, "b": 8.298, "c": 5.859}, "sites": [["Zn", "2a", 0, 0.1342, 0], ["Be", "2a", 0, 0.6169, 0.0014], ["Te", "2a", 0, 0.3887, 0.2672], ["Te", "2a", 0, 0.8625, 0.229]], "relaxed_in": "r²SCAN+rVV10", "starting_structure": "a calculated one from the Alexandria database"}, "values": {"net_doping_per_cm3": [1e+18, 1e+19, 1e+20, 1e+21], "seebeck_coefficient_microvolt_per_K": {"300 K": [403, 223, 98, 26], "600 K": [534, 340, 170, 51], "900 K": [602, 405, 220, 77]}, "seebeck_coefficient_with_scattering_by_density_of_states_microvolt_per_K": {"300 K": [314, 138, 49, 12], "600 K": [436, 246, 98, 24], "900 K": [510, 315, 144, 35]}, "seebeck_coefficient_by_axis_microvolt_per_K": {"a": {"300 K": [388, 207, 92, 23], "600 K": [521, 328, 166, 48], "900 K": [595, 399, 218, 72]}, "b": {"300 K": [427, 249, 107, 28], "600 K": [552, 356, 175, 56], "900 K": [611, 414, 224, 82]}, "c": {"300 K": [418, 237, 100, 27], "600 K": [542, 347, 171, 53], "900 K": [606, 409, 222, 79]}}, "conductivity_over_relaxation_time_1e18_per_ohm_m_s": {"300 K": [0.067, 0.64, 5.7, 43], "600 K": [0.058, 0.58, 5.4, 42], "900 K": [0.053, 0.53, 5.1, 41]}, "conductivity_over_relaxation_time_by_axis_1e18_per_ohm_m_s": {"a": {"300 K": [0.11, 1.0, 7.6, 59], "600 K": [0.085, 0.83, 7.3, 57], "900 K": [0.074, 0.73, 6.9, 54]}, "b": {"300 K": [0.035, 0.35, 4.0, 30], "600 K": [0.037, 0.37, 3.8, 30], "900 K": [0.036, 0.36, 3.6, 29]}, "c": {"300 K": [0.056, 0.55, 5.4, 41], "600 K": [0.053, 0.53, 5.1, 40], "900 K": [0.05, 0.5, 4.8, 39]}}, "undoped_seebeck_coefficient_microvolt_per_K": {"900 K": -120}, "undoped_seebeck_coefficient_with_scattering_by_density_of_states_microvolt_per_K": {"900 K": 220}, "undoped_seebeck_coefficient_by_axis_microvolt_per_K": {"a": {"900 K": 170}, "b": {"900 K": -634}, "c": {"900 K": 258}}, "undoped_conductivity_over_relaxation_time_1e18_per_ohm_m_s": {"900 K": 2.3e-05}, "undoped_conductivity_over_relaxation_time_by_axis_1e18_per_ohm_m_s": {"a": {"900 K": 2.6e-05}, "b": {"900 K": 2.7e-05}, "c": {"900 K": 1.7e-05}}, "undoped_carriers_of_each_sign_per_cm3": {"900 K": 200000000000000.0}, "fermi_level_below_the_valence_band_top_eV": {"300 K": [-0.05, 0.02, 0.13, 0.42], "600 K": [-0.17, -0.05, 0.1, 0.41], "900 K": [-0.32, -0.14, 0.06, 0.4]}, "conductivity_mass_in_electron_masses": {"300 K": [0.42, 0.44, 0.5, 0.65], "600 K": [0.48, 0.49, 0.52, 0.67], "900 K": [0.53, 0.53, 0.55, 0.69]}, "seebeck_mass_in_electron_masses": {"300 K": [0.5, 0.54, 0.76, 0.85], "600 K": [0.68, 0.7, 0.79, 0.87], "900 K": [0.77, 0.78, 0.82, 0.88]}, "highest_power_factor_over_relaxation_time_1e10_W_per_m_K2_s": {"300 K": 5.5, "600 K": 17, "900 K": 30}, "doping_at_that_power_factor_per_cm3": {"300 K": 1e+20, "600 K": 2e+20, "900 K": 3e+20}, "seebeck_coefficient_at_that_power_factor_microvolt_per_K": {"300 K": 90, "600 K": 119, "900 K": 138}, "with_a_coefficient_of_at_least_100_microvolt_per_K": {"highest_power_factor_over_relaxation_time_1e10_W_per_m_K2_s": {"300 K": 5.4}, "doping_at_that_power_factor_per_cm3": {"300 K": 9e+19}, "seebeck_coefficient_at_that_power_factor_microvolt_per_K": {"300 K": 101}}, "gap_of_these_bands_eV": 2.01}, "ground_state": {"method": "r²SCAN+rVV10", "program": "dft", "energy_above_hull_meV_per_atom": 13, "magnetic_order": "none"}, "notes_on_the_results": {"notes": ["The bands have a gap of 2.01 eV, against a gap of 2.25 eV without spin–orbit coupling.", "Within 0.3 eV of their top, the valence bands have maxima at Γ (one valley) and at Γ (one valley, 0.08 eV lower).", "The sums count the calculated bands' states within 1.2 eV of the band edges, with BoltzTraP2's limit on the Fermi function's argument (fd._FD_XMAX) set to 60. For the second set, our script finds the mean squared velocity at each energy in bins of 0.005 meV, on up to eight randomly shifted k-meshes.", "BoltzTraP2 interpolated the bands from 1,159 k-points that symmetry leaves distinct, and misses further points near the edges by about 1 meV. The crystal's lattice planes lie up to 8.3 Å apart, so each k-point near a band edge was put on a line of 12 across the zone, at right angles to those planes. As a check, the sums were repeated with lines of half as many, and with a Fourier series that is smoother from one line to the next, each time with other random shifts. That changes the given tables of Seebeck coefficients and conductivities by 3% or less, with a coefficient's size taken as at least 86 μV/K and at most 500.", "The undoped values hang on the gap, and the coefficient above all on the assumption that electrons and holes have the same relaxation time. At 900 K the two sets disagree even in its sign, so the bands alone don't settle it. At 900 K they hold only for a perfect crystal, since a real one's defects can outnumber so few carriers. At 300 and 600 K so few carriers cross the gap that they aren't given.", "The highest power factor is sought among the dopings of 10¹⁷ to 10²¹ per cm³ that give the coefficient the carriers' own sign, and leave the Fermi level within 0.5 eV of the gap. At 300 K its coefficient is under 100 μV/K in size, so the carriers' own conduction of heat would leave a poor thermoelectric."]}, "run_times": {"this_property": ["r²SCAN single point, 2 runs (8 atoms): 7 s (48 k-points) and 15 s (210 k-points) on 4 vCPUs (AMD EPYC).", "r²SCAN single point with band energies, 2 runs (8 atoms, 48 k-points): 13 s (bands at 18 k-points) and 26 s (bands at 87 k-points) on 4 vCPUs (AMD EPYC).", "r²SCAN+SOC single point with band energies, 4 runs (8 atoms, 48 k-points): from 15 s (bands at 27 k-points) to 70 s (bands at 250 k-points) on 16 vCPUs (AMD EPYC), summing to 2.5 min.", "r²SCAN+SOC single point with band energies, 3 runs (8 atoms, 48 k-points): from 1.9 min (bands at 242 k-points) to 12 min (bands at 241 k-points) on 4 vCPUs (Intel Xeon), summing to 23 min.", "BoltzTraP2, band interpolation and Boltzmann transport, 3 runs (8 atoms, 16 bands): from 48 s to 80 s (both of those: 1,159 irreducible k-points) on 4 vCPUs (Intel Xeon), summing to 3.2 min.", "BoltzTraP2, band interpolation and search for valleys (8 atoms, 16 bands, 440 irreducible k-points): 12 s on 4 vCPUs (Intel Xeon).", "Together these used 2.5 vCPU-hours."]}}